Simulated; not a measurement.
{"formula": "LiI", "space_group": "Fm-3m", "property": "the electronic permittivity and Born charges in a chosen functional, on the same structure", "method": {"name": "the electrons' response, starting from the crystal as relaxed in r²SCAN+rVV10", "program": "our DFT code", "settings": {"functional": "hse06"}, "run_in": "HSE06", "as_run": ["Our DFT code calculated the response to a field by perturbation theory in HSE06, on the structure from r²SCAN+rVV10."], "by_quantity": ["birefringence: HSE06, on the structure from r²SCAN+rVV10, of the electrons alone, at long wavelengths; in size", "electronic permittivity: HSE06, on the structure from r²SCAN+rVV10", "refractive index: HSE06, on the structure from r²SCAN+rVV10, of the electrons alone, at long wavelengths"], "in_general": "Perturbation theory in the chosen functional, with no U, gives the electrons' response to a uniform field, with local fields and exchange and correlation. The structure and magnetic order stay the ground state's, so a difference between functionals is the electrons' alone. Against about 20 crystals' measurements, the mean permittivity in PBEsol was typically 10% high, in r²SCAN 4% high and in HSE06 2% off, more at narrow gaps. Our DFT code, or in a repeat VASP, gives the permittivity and the Born charges, and our own scripts impose the crystal's symmetry and the charges' sum rule, and take square roots for the indices."}, "notes": ["Our DFT code calculated the response to a field by perturbation theory in HSE06, on the structure from r²SCAN+rVV10."], "values": {"electronic_permittivity_in_HSE06": 3.92, "refractive_index_in_HSE06": 1.98, "birefringence_in_HSE06": 0}, "structure": {"cell": {"a": 5.964}, "sites": [["Li", "4a", 0, 0, 0], ["I", "4b", 0.5, 0.5, 0.5]], "relaxed_in": "r²SCAN+rVV10", "starting_structure": "a measured one from the Crystallography Open Database"}, "notes_on_the_results": {"notes": ["Electronic permittivity ε∞, with the ions held: 3.92. Well below the gap and above the vibrations, the mean gives a refractive index of 1.980.", "Born charges in e, as means over directions: Li +1.32, I −1.32."]}, "run_times": {"this_calculation": ["Our DFT code, HSE06 single point (2 atoms, 4×4×4 k-mesh): 3 s on 16 vCPUs (AMD EPYC).", "Our DFT code, HSE06 DFPT permittivity and Born charges with their ground state (2 atoms, 4×4×4 k-mesh, 4×4×4 k-mesh for the field's response in a reduced basis, 3×3×3 k-mesh for the exact exchange in that response): 27 s on 16 vCPUs (AMD EPYC).", "Together these used 8.0 vCPU-minutes."]}}